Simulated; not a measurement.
{"formula": "Sb2(PO4)3", "space_group": "R-3", "property": "effective masses", "method": {"name": "r²SCAN without spin–orbit coupling or phonons, as the bare bands' conductivity masses, averaged over each edge's carriers at 300 K", "program": "The DFT code and BoltzTraP2 26.3.1", "known_error": "We have no test on magnets or on bands as narrow as its holes', whose masses depend strongly on the functional, and whose real carriers often hop as small polarons."}, "notes": ["A carrier's mass is the harmonic mean over directions.", "The distance to the next band is the least at one k-point, among the states within 0.1 eV of the edge.", "A density-of-states mass is that of one band with both spins which would hold as many carriers.", "The moments are held in their order, which a real crystal may have lost at 300 K. Another order, even of nearly the same energy, can halve or double a heavy mass.", "Coordinates of k are in the reciprocal axes of the conventional cell.", "The remaining notes are on the crystal's structure and ground state.", "r²SCAN can choose the wrong magnetic order, or give one to a crystal that really has none."], "caution": "Some of these results are doubtful; see the notes after them.", "values": {"electron_mass_mₑ": 1.9, "electron_masses_by_direction_mₑ": {"in the ab plane": 1.8, "along c": 2.3}, "electron_density_of_states_mass_mₑ": 1.3, "effective_density_of_conduction_states_at_300_K_per_cm3": 3.9e+19, "conduction_bottom_at": "Γ", "distance_to_the_next_conduction_band_of_its_spin_eV": 0.0, "distance_to_the_conduction_bottom_of_the_other_spin_eV": 1.78, "hole_mass_mₑ": 13, "hole_masses_by_direction_mₑ": {"in the ab plane": 11, "along c": 26}, "hole_density_of_states_mass_mₑ": 14, "effective_density_of_valence_states_at_300_K_per_cm3": 1.3e+21, "valence_top_at": "near k = (0.62, −0.5, 0.2)", "distance_to_the_next_valence_band_of_its_spin_eV": 0.01, "distance_to_the_valence_top_of_the_other_spin_eV": 2.55}, "structure": {"cell": {"a": 8.367, "c": 22.807}, "sites": [["Sb", "6c", 0, 0, 0.1416], ["Sb", "6c", 0, 0, 0.3456], ["P", "18f", 0.0042, 0.2983, 0.2512], ["O", "18f", 0.0265, 0.232, 0.1915], ["O", "18f", 0.0454, 0.836, 0.0842], ["O", "18f", 0.0822, 0.8624, 0.7037], ["O", "18f", 0.0851, 0.8655, 0.3946]], "relaxed_in": "r²SCAN", "starting_structure": "a calculated one from the Materials Project"}, "ground_state": {"method": "r²SCAN", "program": "dft", "energy_above_hull_meV_per_atom": 35, "magnetic_order": "ferromagnetic", "kind_of_order_is_decided_in_this_method": false}, "notes_on_the_results": {"notes": ["The gap of these bands, 0.48 eV, is well under HSE06's, 1.22, so their edges may be other states than the real ones, or have other shapes.", "The remaining notes are on the crystal's structure and ground state.", "The magnetic order is undecided, since the lowest states are too close to rank with confidence.", "The gap depends on the order: in r²SCAN and on the same k-points, another state, with opposed spins and no net moment, has a gap that is 0.14 eV wider.", "In r²SCAN, a gap as narrow as this crystal's is often half the real one, or less.", "By the formula's charges, its Sb has a partly filled s shell, so in the real crystal those ions may split into two valences, and have no moments. In our tests the lowest forms of BaBiO₃, SrBiO₃ and BiO₂ had two Bi sites and no moments."]}, "run_times": {"this_property": ["r²SCAN single point with band energies, 6 runs (34 atoms, 128 k-points, spin-polarised): from 23 s (bands at 1 k-point) to 2.8 min (bands at 320 k-points) on 16 vCPUs (AMD EPYC), summing to 7.8 min.", "BoltzTraP2, band interpolation and Boltzmann transport (34 atoms, 4 bands, 191 irreducible k-points): 3 s on 4 vCPUs (Intel Xeon).", "Together these used 2.1 vCPU-hours."]}}